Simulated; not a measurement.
{"formula": "Li6CuO4", "space_group": "P4_2/nmc", "property": "magnetic ground state among collinear orders", "method": {"name": "r²SCAN", "program": "dft", "known_error": "On insulators without a U in our tests, it told rightly whether a magnet has a net moment or is an antiferromagnet in 124 of 135, missed measured ordered moments by 0.4 μB on average, and gave an order to 9 of 22 that really have none. Its competing phases and elements may have used any of our builds. Put on one zero, their energies agreed within 0.13 meV per atom in nine of ten, but about one magnetic run in fifty ended in another state."}, "notes": ["The moments are spins alone, and a site's is that within a sphere whose radius is about 0.4 of its atom's shortest bond."], "caution": "Some of these results are doubtful; see the notes after them.", "values": {"magnetic_order": "ferromagnetic", "kind_of_order_is_decided_in_this_method": false, "net_moment_μB_per_formula_unit": 1.0, "magnetisation_T": 0.12, "site_moments_μB": {"Cu": 0.64, "O": 0.08}, "list_of_orders": [{"order": "spins opposed in all of the Cu–Cu pairs at 4.52 Å, half at 5.15 Å and none at 6.54 Å", "energy_meV_per_magnetic_atom": -0.3}, {"order": "parallel spins", "energy_meV_per_magnetic_atom": 0}, {"order": "spins opposed in all of the Cu–Cu pairs at 4.52 Å, half at 5.15 Å and half at 6.54 Å", "energy_meV_per_magnetic_atom": 0.1}, {"order": "spins opposed in all of the Cu–Cu pairs at 4.52 Å, half at 5.15 Å and all at 6.54 Å", "energy_meV_per_magnetic_atom": 0.4}]}, "structure": {"origin_choice": 2, "cell": {"a": 6.543, "c": 4.522}, "sites": [["Li", "4d", 0.25, 0.25, 0.1861], ["Li", "8f", 0.5318, 0.4682, 0.25], ["Cu", "2a", 0.75, 0.25, 0.75], ["O", "8g", 0.25, 0.0172, 0.447]], "relaxed_in": "r²SCAN", "starting_structure": "a calculated one from the Materials Project"}, "ground_state": {"method": "r²SCAN", "program": "dft", "energy_above_hull_meV_per_atom": 55}, "notes_on_the_results": {"notes": ["By their coarse meshes of k-points, the list's energies can be several meV off.", "The magnetic order is undecided, since the lowest states are too close to rank with confidence. One of them has opposed spins and no net moment, and the values are for another.", "No state is clearly lower than this one, of those found from eight collinear starts. The list's distances and energies, per Cu, are from rougher runs with fewer k-points, on the structure relaxed from parallel spins. With the full k-points, and relaxed only where that promised a gain, the best other state lies 0.3 meV per Cu lower. That is so slight that parallel spins are shown by convention. The gap depends on the order: in r²SCAN and on the same k-points, another state, with opposed spins and no net moment, has a gap that is 0.09 eV wider. In the rougher runs, an opposed order at +0.4 meV per Cu has a gap in r²SCAN that is 0.19 eV wider than parallel spins'. The list leaves out further states, from +0.9 up.", "Without a U, the gap in r²SCAN of a compound with moments on an open d shell can be several times too narrow."]}}